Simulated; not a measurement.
{"series": "Si–Si + HF → Si–F + H–Si, at the vacancy that O200 leaves in a stack of SiO₂ on Si(001) (model 3), and in stacks of the same bonding, by the channel's share of Ge", "what_changes": "the channel's share of Ge", "about": "These values are gathered from the members' own records, and the series may have further members that aren't given here. A pair of members is compared in the methods that have both. The methods disagree on it if two put it in opposite orders, each by more than any stated margin, and it's otherwise too close to tell if one is within that margin. Signs are counted likewise. A percentage is null where the mean size is within the margin. Agreement between methods doesn't show that they're right.", "quantities": [{"quantity": "the barrier from the start, in eV", "methods_and_checks": [{"for": ["25%: a vacancy of O, with Si₀.₇₅Ge₀.₂₅"], "about": "Plane-wave PAW DFT, with waves that fade out about a cutoff of 510 eV and end at 561, the one k-point (¼, ¼, ¼) and 0.01 eV of Gaussian smearing. A learned potential proposed each route, and r²SCAN and HSE06 each relaxed its ends and its elastic band, unless a member's note says otherwise. The other hybrids are single points on HSE06's path, and the other functionals on r²SCAN's. Each member has its own lowest route, so the partner atoms can differ, as well as what the series changes. A route has a start and an end. Each is this route's own local minimum, with the reactants or the products side by side, and their lowest form can lie well under it. A site alone was relaxed once from the clean stack's structure, with no search for lower forms. Against 10 measured activation energies of H₂'s reaction with dangling bonds and of the H's loss, with zero-point terms, HSE06 was 0.35 eV off on average (16% of their size). That missed our marks, but beat predicting no change between like cases. The others' mean misses were: HISS 0.36 eV (17%), r²SCAN 0.39 eV (18%). At the Si and Ge of a channel, its barriers counted from H₂ in the gas were on average 0.33 eV too low (21%), and its energies to free an H atom 0.48 eV too high (18%). Some of the measured barriers count from H₂ dissolved in the oxide, which could move that first error by 0.1 eV (6%) either way. Those are all in Si, SiGe, SiC or SiO₂, and no other material's, passivant's or step's energy was checked. On SiO₂ on strained Si₀.₇₅Ge₀.₂₅(001): The disorder of so small a cell leaves a built-in field of about 0.5 V/nm in the film, in HSE06, which shifts its levels with depth. The alloy's order has two planes of pure Si and two of half Ge in turn, which a trend with depth will follow. The three planes beside interface 2 have no Ge."}, {"for": ["50%: a vacancy of O, with Si₀.₅Ge₀.₅"], "about": "Plane-wave PAW DFT, with waves that fade out about a cutoff of 510 eV and end at 561, the one k-point (¼, ¼, ¼) and 0.01 eV of Gaussian smearing. A learned potential proposed each route, and r²SCAN and HSE06 each relaxed its ends and its elastic band, unless a member's note says otherwise. The other hybrids are single points on HSE06's path, and the other functionals on r²SCAN's. Each member has its own lowest route, so the partner atoms can differ, as well as what the series changes. A route has a start and an end. Each is this route's own local minimum, with the reactants or the products side by side, and their lowest form can lie well under it. A site alone was relaxed once from the clean stack's structure, with no search for lower forms. Against 10 measured activation energies of H₂'s reaction with dangling bonds and of the H's loss, with zero-point terms, HSE06 was 0.35 eV off on average (16% of their size). That missed our marks, but beat predicting no change between like cases. The others' mean misses were: HISS 0.36 eV (17%), r²SCAN 0.39 eV (18%). At the Si and Ge of a channel, its barriers counted from H₂ in the gas were on average 0.33 eV too low (21%), and its energies to free an H atom 0.48 eV too high (18%). Some of the measured barriers count from H₂ dissolved in the oxide, which could move that first error by 0.1 eV (6%) either way. Those are all in Si, SiGe, SiC or SiO₂, and no other material's, passivant's or step's energy was checked. On SiO₂ on strained Si₀.₅Ge₀.₅(001): The disorder of so small a cell leaves a built-in field of about 0.5 V/nm in the film, in HSE06, which shifts its levels with depth."}], "members": [{"member": "25%: a vacancy of O, with Si₀.₇₅Ge₀.₂₅", "note": "In HSE06 and r²SCAN an atom over 5 Å away moves by over 0.4 Å between the ends, so the energies may include a change in the stack itself.", "HSE06": 1.14, "HISS": 1.19, "r²SCAN": 1.05, "r²SCAN+rVV10": 1.07, "RPBE": 1.11}, {"member": "50%: a vacancy of O, with Si₀.₅Ge₀.₅", "note": "In HSE06 and r²SCAN the program warned that an end may lie above its minimum, which would make the barrier from it too low. In HSE06 the path from the start has to climb at least 1.44 eV out of a well past the top, which is more than its barrier. So no rate is given that way. In HSE06 the path passes a well of at least 1.44 eV, so it is more than one step, and only one of its tops was climbed. In HSE06 the path dips at least 0.88 eV under its end on that side of the top, so the barrier from that dip is higher. In r²SCAN the path passes a well of at least 0.78 eV, so it is more than one step, and only one of its tops was climbed. In r²SCAN the path dips at least 0.66 eV under its end on that side of the top, so the barrier from that dip is higher. In r²SCAN another route's end, with the products placed otherwise, lies 0.75 eV under this one's, so the barrier from there is that much higher.", "HSE06": 1.16, "HISS": 1.19, "r²SCAN": 1.06, "r²SCAN+rVV10": 1.07, "RPBE": 1.13}], "agreement": {"margin": 0.05, "all methods": {"on_each_member's_sign": {"agree": 2, "disagree": 0}, "on_each_pair's_order": {"agree": 0, "disagree": 0, "too_close_to_tell": 1}}, "HISS against HSE06": {"on_each_member's_sign": {"agree": 2, "disagree": 0}, "on_each_pair's_order": {"agree": 0, "disagree": 0, "too_close_to_tell": 1}, "mean_difference": 0.04, "mean_absolute_difference_as_percent_of_the_mean_size": 3.5, "mean_absolute_difference_in_changes_between_members_as_percent_of_their_mean_size": null}, "r²SCAN against HSE06": {"on_each_member's_sign": {"agree": 2, "disagree": 0}, "on_each_pair's_order": {"agree": 0, "disagree": 0, "too_close_to_tell": 1}, "mean_difference": -0.095, "mean_absolute_difference_as_percent_of_the_mean_size": 8.3, "mean_absolute_difference_in_changes_between_members_as_percent_of_their_mean_size": null}, "r²SCAN+rVV10 against HSE06": {"on_each_member's_sign": {"agree": 2, "disagree": 0}, "on_each_pair's_order": {"agree": 0, "disagree": 0, "too_close_to_tell": 1}, "mean_difference": -0.08, "mean_absolute_difference_as_percent_of_the_mean_size": 7.0, "mean_absolute_difference_in_changes_between_members_as_percent_of_their_mean_size": null}, "RPBE against HSE06": {"on_each_member's_sign": {"agree": 2, "disagree": 0}, "on_each_pair's_order": {"agree": 0, "disagree": 0, "too_close_to_tell": 1}, "mean_difference": -0.03, "mean_absolute_difference_as_percent_of_the_mean_size": 2.6, "mean_absolute_difference_in_changes_between_members_as_percent_of_their_mean_size": null}}}, {"quantity": "the reverse barrier, in eV", "methods_and_checks": [{"for": ["25%: a vacancy of O, with Si₀.₇₅Ge₀.₂₅"], "about": "Plane-wave PAW DFT, with waves that fade out about a cutoff of 510 eV and end at 561, the one k-point (¼, ¼, ¼) and 0.01 eV of Gaussian smearing. A learned potential proposed each route, and r²SCAN and HSE06 each relaxed its ends and its elastic band, unless a member's note says otherwise. The other hybrids are single points on HSE06's path, and the other functionals on r²SCAN's. Each member has its own lowest route, so the partner atoms can differ, as well as what the series changes. A route has a start and an end. Each is this route's own local minimum, with the reactants or the products side by side, and their lowest form can lie well under it. A site alone was relaxed once from the clean stack's structure, with no search for lower forms. Against 10 measured activation energies of H₂'s reaction with dangling bonds and of the H's loss, with zero-point terms, HSE06 was 0.35 eV off on average (16% of their size). That missed our marks, but beat predicting no change between like cases. The others' mean misses were: HISS 0.36 eV (17%), r²SCAN 0.39 eV (18%). At the Si and Ge of a channel, its barriers counted from H₂ in the gas were on average 0.33 eV too low (21%), and its energies to free an H atom 0.48 eV too high (18%). Some of the measured barriers count from H₂ dissolved in the oxide, which could move that first error by 0.1 eV (6%) either way. Those are all in Si, SiGe, SiC or SiO₂, and no other material's, passivant's or step's energy was checked. On SiO₂ on strained Si₀.₇₅Ge₀.₂₅(001): The disorder of so small a cell leaves a built-in field of about 0.5 V/nm in the film, in HSE06, which shifts its levels with depth. The alloy's order has two planes of pure Si and two of half Ge in turn, which a trend with depth will follow. The three planes beside interface 2 have no Ge."}, {"for": ["50%: a vacancy of O, with Si₀.₅Ge₀.₅"], "about": "Plane-wave PAW DFT, with waves that fade out about a cutoff of 510 eV and end at 561, the one k-point (¼, ¼, ¼) and 0.01 eV of Gaussian smearing. A learned potential proposed each route, and r²SCAN and HSE06 each relaxed its ends and its elastic band, unless a member's note says otherwise. The other hybrids are single points on HSE06's path, and the other functionals on r²SCAN's. Each member has its own lowest route, so the partner atoms can differ, as well as what the series changes. A route has a start and an end. Each is this route's own local minimum, with the reactants or the products side by side, and their lowest form can lie well under it. A site alone was relaxed once from the clean stack's structure, with no search for lower forms. Against 10 measured activation energies of H₂'s reaction with dangling bonds and of the H's loss, with zero-point terms, HSE06 was 0.35 eV off on average (16% of their size). That missed our marks, but beat predicting no change between like cases. The others' mean misses were: HISS 0.36 eV (17%), r²SCAN 0.39 eV (18%). At the Si and Ge of a channel, its barriers counted from H₂ in the gas were on average 0.33 eV too low (21%), and its energies to free an H atom 0.48 eV too high (18%). Some of the measured barriers count from H₂ dissolved in the oxide, which could move that first error by 0.1 eV (6%) either way. Those are all in Si, SiGe, SiC or SiO₂, and no other material's, passivant's or step's energy was checked. On SiO₂ on strained Si₀.₅Ge₀.₅(001): The disorder of so small a cell leaves a built-in field of about 0.5 V/nm in the film, in HSE06, which shifts its levels with depth."}], "members": [{"member": "25%: a vacancy of O, with Si₀.₇₅Ge₀.₂₅", "note": "In HSE06 and r²SCAN an atom over 5 Å away moves by over 0.4 Å between the ends, so the energies may include a change in the stack itself.", "HSE06": 2.6, "HISS": 2.95, "r²SCAN": 2.54, "r²SCAN+rVV10": 2.5, "RPBE": 2.1}, {"member": "50%: a vacancy of O, with Si₀.₅Ge₀.₅", "note": "In HSE06 and r²SCAN the program warned that an end may lie above its minimum, which would make the barrier from it too low. In HSE06 the path from the start has to climb at least 1.44 eV out of a well past the top, which is more than its barrier. So no rate is given that way. In HSE06 the path passes a well of at least 1.44 eV, so it is more than one step, and only one of its tops was climbed. In HSE06 the path dips at least 0.88 eV under its end on that side of the top, so the barrier from that dip is higher. In r²SCAN the path passes a well of at least 0.78 eV, so it is more than one step, and only one of its tops was climbed. In r²SCAN the path dips at least 0.66 eV under its end on that side of the top, so the barrier from that dip is higher. In r²SCAN another route's end, with the products placed otherwise, lies 0.75 eV under this one's, so the barrier from there is that much higher.", "HSE06": 1.69, "HISS": 1.95, "r²SCAN": 1.68, "r²SCAN+rVV10": 1.65, "RPBE": 1.49}], "agreement": {"margin": 0.05, "all methods": {"on_each_member's_sign": {"agree": 2, "disagree": 0}, "on_each_pair's_order": {"agree": 1, "disagree": 0}}, "HISS against HSE06": {"on_each_member's_sign": {"agree": 2, "disagree": 0}, "on_each_pair's_order": {"agree": 1, "disagree": 0}, "mean_difference": 0.305, "mean_absolute_difference_as_percent_of_the_mean_size": 14.2, "mean_absolute_difference_in_changes_between_members_as_percent_of_their_mean_size": 9.9}, "r²SCAN against HSE06": {"on_each_member's_sign": {"agree": 2, "disagree": 0}, "on_each_pair's_order": {"agree": 1, "disagree": 0}, "mean_difference": -0.035, "mean_absolute_difference_as_percent_of_the_mean_size": 1.6, "mean_absolute_difference_in_changes_between_members_as_percent_of_their_mean_size": 5.5}, "r²SCAN+rVV10 against HSE06": {"on_each_member's_sign": {"agree": 2, "disagree": 0}, "on_each_pair's_order": {"agree": 1, "disagree": 0}, "mean_difference": -0.07, "mean_absolute_difference_as_percent_of_the_mean_size": 3.3, "mean_absolute_difference_in_changes_between_members_as_percent_of_their_mean_size": 6.6}, "RPBE against HSE06": {"on_each_member's_sign": {"agree": 2, "disagree": 0}, "on_each_pair's_order": {"agree": 1, "disagree": 0}, "mean_difference": -0.35, "mean_absolute_difference_as_percent_of_the_mean_size": 16.3, "mean_absolute_difference_in_changes_between_members_as_percent_of_their_mean_size": 33.0}}}, {"quantity": "the reaction energy, in eV", "methods_and_checks": [{"for": ["25%: a vacancy of O, with Si₀.₇₅Ge₀.₂₅"], "about": "Plane-wave PAW DFT, with waves that fade out about a cutoff of 510 eV and end at 561, the one k-point (¼, ¼, ¼) and 0.01 eV of Gaussian smearing. A learned potential proposed each route, and r²SCAN and HSE06 each relaxed its ends and its elastic band, unless a member's note says otherwise. The other hybrids are single points on HSE06's path, and the other functionals on r²SCAN's. Each member has its own lowest route, so the partner atoms can differ, as well as what the series changes. A route has a start and an end. Each is this route's own local minimum, with the reactants or the products side by side, and their lowest form can lie well under it. A site alone was relaxed once from the clean stack's structure, with no search for lower forms. Against 10 measured activation energies of H₂'s reaction with dangling bonds and of the H's loss, with zero-point terms, HSE06 was 0.35 eV off on average (16% of their size). That missed our marks, but beat predicting no change between like cases. The others' mean misses were: HISS 0.36 eV (17%), r²SCAN 0.39 eV (18%). At the Si and Ge of a channel, its barriers counted from H₂ in the gas were on average 0.33 eV too low (21%), and its energies to free an H atom 0.48 eV too high (18%). Some of the measured barriers count from H₂ dissolved in the oxide, which could move that first error by 0.1 eV (6%) either way. Those are all in Si, SiGe, SiC or SiO₂, and no other material's, passivant's or step's energy was checked. On SiO₂ on strained Si₀.₇₅Ge₀.₂₅(001): The disorder of so small a cell leaves a built-in field of about 0.5 V/nm in the film, in HSE06, which shifts its levels with depth. The alloy's order has two planes of pure Si and two of half Ge in turn, which a trend with depth will follow. The three planes beside interface 2 have no Ge."}, {"for": ["50%: a vacancy of O, with Si₀.₅Ge₀.₅"], "about": "Plane-wave PAW DFT, with waves that fade out about a cutoff of 510 eV and end at 561, the one k-point (¼, ¼, ¼) and 0.01 eV of Gaussian smearing. A learned potential proposed each route, and r²SCAN and HSE06 each relaxed its ends and its elastic band, unless a member's note says otherwise. The other hybrids are single points on HSE06's path, and the other functionals on r²SCAN's. Each member has its own lowest route, so the partner atoms can differ, as well as what the series changes. A route has a start and an end. Each is this route's own local minimum, with the reactants or the products side by side, and their lowest form can lie well under it. A site alone was relaxed once from the clean stack's structure, with no search for lower forms. Against 10 measured activation energies of H₂'s reaction with dangling bonds and of the H's loss, with zero-point terms, HSE06 was 0.35 eV off on average (16% of their size). That missed our marks, but beat predicting no change between like cases. The others' mean misses were: HISS 0.36 eV (17%), r²SCAN 0.39 eV (18%). At the Si and Ge of a channel, its barriers counted from H₂ in the gas were on average 0.33 eV too low (21%), and its energies to free an H atom 0.48 eV too high (18%). Some of the measured barriers count from H₂ dissolved in the oxide, which could move that first error by 0.1 eV (6%) either way. Those are all in Si, SiGe, SiC or SiO₂, and no other material's, passivant's or step's energy was checked. On SiO₂ on strained Si₀.₅Ge₀.₅(001): The disorder of so small a cell leaves a built-in field of about 0.5 V/nm in the film, in HSE06, which shifts its levels with depth."}], "members": [{"member": "25%: a vacancy of O, with Si₀.₇₅Ge₀.₂₅", "note": "In HSE06 and r²SCAN an atom over 5 Å away moves by over 0.4 Å between the ends, so the energies may include a change in the stack itself.", "HSE06": -1.46, "HISS": -1.76, "r²SCAN": -1.49, "r²SCAN+rVV10": -1.44, "RPBE": -1.0}, {"member": "50%: a vacancy of O, with Si₀.₅Ge₀.₅", "note": "In HSE06 and r²SCAN the program warned that an end may lie above its minimum, which would make the barrier from it too low. In HSE06 the path from the start has to climb at least 1.44 eV out of a well past the top, which is more than its barrier. So no rate is given that way. In HSE06 the path passes a well of at least 1.44 eV, so it is more than one step, and only one of its tops was climbed. In HSE06 the path dips at least 0.88 eV under its end on that side of the top, so the barrier from that dip is higher. In r²SCAN the path passes a well of at least 0.78 eV, so it is more than one step, and only one of its tops was climbed. In r²SCAN the path dips at least 0.66 eV under its end on that side of the top, so the barrier from that dip is higher. In r²SCAN another route's end, with the products placed otherwise, lies 0.75 eV under this one's, so the barrier from there is that much higher.", "HSE06": -0.54, "HISS": -0.75, "r²SCAN": -0.62, "r²SCAN+rVV10": -0.58, "RPBE": -0.36}], "agreement": {"margin": 0.05, "all methods": {"on_each_member's_sign": {"agree": 2, "disagree": 0}, "on_each_pair's_order": {"agree": 1, "disagree": 0}}, "HISS against HSE06": {"on_each_member's_sign": {"agree": 2, "disagree": 0}, "on_each_pair's_order": {"agree": 1, "disagree": 0}, "mean_difference": -0.255, "mean_absolute_difference_as_percent_of_the_mean_size": 25.5, "mean_absolute_difference_in_changes_between_members_as_percent_of_their_mean_size": 9.8}, "r²SCAN against HSE06": {"on_each_member's_sign": {"agree": 2, "disagree": 0}, "on_each_pair's_order": {"agree": 1, "disagree": 0}, "mean_difference": -0.055, "mean_absolute_difference_as_percent_of_the_mean_size": 5.5, "mean_absolute_difference_in_changes_between_members_as_percent_of_their_mean_size": 5.4}, "r²SCAN+rVV10 against HSE06": {"on_each_member's_sign": {"agree": 2, "disagree": 0}, "on_each_pair's_order": {"agree": 1, "disagree": 0}, "mean_difference": -0.01, "mean_absolute_difference_as_percent_of_the_mean_size": 3.0, "mean_absolute_difference_in_changes_between_members_as_percent_of_their_mean_size": 6.5}, "RPBE against HSE06": {"on_each_member's_sign": {"agree": 2, "disagree": 0}, "on_each_pair's_order": {"agree": 1, "disagree": 0}, "mean_difference": 0.32, "mean_absolute_difference_as_percent_of_the_mean_size": 32.0, "mean_absolute_difference_in_changes_between_members_as_percent_of_their_mean_size": 30.4}}}, {"quantity": "the top's height over the separated reactants, with the site neutral, any molecule in the gas and any carrier at the band edge of the material that each member names, in eV", "methods_and_checks": [{"for": ["25%: a vacancy of O, with Si₀.₇₅Ge₀.₂₅"], "about": "Plane-wave PAW DFT, with waves that fade out about a cutoff of 510 eV and end at 561, the one k-point (¼, ¼, ¼) and 0.01 eV of Gaussian smearing. A learned potential proposed each route, and r²SCAN and HSE06 each relaxed its ends and its elastic band, unless a member's note says otherwise. The other hybrids are single points on HSE06's path, and the other functionals on r²SCAN's. Each member has its own lowest route, so the partner atoms can differ, as well as what the series changes. A route has a start and an end. Each is this route's own local minimum, with the reactants or the products side by side, and their lowest form can lie well under it. A site alone was relaxed once from the clean stack's structure, with no search for lower forms. Against 10 measured activation energies of H₂'s reaction with dangling bonds and of the H's loss, with zero-point terms, HSE06 was 0.35 eV off on average (16% of their size). That missed our marks, but beat predicting no change between like cases. The others' mean misses were: HISS 0.36 eV (17%), r²SCAN 0.39 eV (18%). At the Si and Ge of a channel, its barriers counted from H₂ in the gas were on average 0.33 eV too low (21%), and its energies to free an H atom 0.48 eV too high (18%). Some of the measured barriers count from H₂ dissolved in the oxide, which could move that first error by 0.1 eV (6%) either way. Those are all in Si, SiGe, SiC or SiO₂, and no other material's, passivant's or step's energy was checked. On SiO₂ on strained Si₀.₇₅Ge₀.₂₅(001): The disorder of so small a cell leaves a built-in field of about 0.5 V/nm in the film, in HSE06, which shifts its levels with depth. The alloy's order has two planes of pure Si and two of half Ge in turn, which a trend with depth will follow. The three planes beside interface 2 have no Ge."}, {"for": ["50%: a vacancy of O, with Si₀.₅Ge₀.₅"], "about": "Plane-wave PAW DFT, with waves that fade out about a cutoff of 510 eV and end at 561, the one k-point (¼, ¼, ¼) and 0.01 eV of Gaussian smearing. A learned potential proposed each route, and r²SCAN and HSE06 each relaxed its ends and its elastic band, unless a member's note says otherwise. The other hybrids are single points on HSE06's path, and the other functionals on r²SCAN's. Each member has its own lowest route, so the partner atoms can differ, as well as what the series changes. A route has a start and an end. Each is this route's own local minimum, with the reactants or the products side by side, and their lowest form can lie well under it. A site alone was relaxed once from the clean stack's structure, with no search for lower forms. Against 10 measured activation energies of H₂'s reaction with dangling bonds and of the H's loss, with zero-point terms, HSE06 was 0.35 eV off on average (16% of their size). That missed our marks, but beat predicting no change between like cases. The others' mean misses were: HISS 0.36 eV (17%), r²SCAN 0.39 eV (18%). At the Si and Ge of a channel, its barriers counted from H₂ in the gas were on average 0.33 eV too low (21%), and its energies to free an H atom 0.48 eV too high (18%). Some of the measured barriers count from H₂ dissolved in the oxide, which could move that first error by 0.1 eV (6%) either way. Those are all in Si, SiGe, SiC or SiO₂, and no other material's, passivant's or step's energy was checked. On SiO₂ on strained Si₀.₅Ge₀.₅(001): The disorder of so small a cell leaves a built-in field of about 0.5 V/nm in the film, in HSE06, which shifts its levels with depth."}], "members": [{"member": "25%: a vacancy of O, with Si₀.₇₅Ge₀.₂₅", "note": "In HSE06 and r²SCAN an atom over 5 Å away moves by over 0.4 Å between the ends, so the energies may include a change in the stack itself.", "HSE06": 1.14, "HISS": 1.13, "r²SCAN": 0.84, "r²SCAN+rVV10": 0.69, "RPBE": 1.49}, {"member": "50%: a vacancy of O, with Si₀.₅Ge₀.₅", "note": "In HSE06 and r²SCAN the program warned that an end may lie above its minimum, which would make the barrier from it too low. In HSE06 the path from the start has to climb at least 1.44 eV out of a well past the top, which is more than its barrier. So no rate is given that way. In HSE06 the path passes a well of at least 1.44 eV, so it is more than one step, and only one of its tops was climbed. In HSE06 the path dips at least 0.88 eV under its end on that side of the top, so the barrier from that dip is higher. In r²SCAN the path passes a well of at least 0.78 eV, so it is more than one step, and only one of its tops was climbed. In r²SCAN the path dips at least 0.66 eV under its end on that side of the top, so the barrier from that dip is higher. In r²SCAN another route's end, with the products placed otherwise, lies 0.75 eV under this one's, so the barrier from there is that much higher.", "HSE06": 1.15, "HISS": 1.13, "r²SCAN": 0.85, "r²SCAN+rVV10": 0.7, "RPBE": 1.52}], "agreement": {"margin": 0.05, "all methods": {"on_each_member's_sign": {"agree": 2, "disagree": 0}, "on_each_pair's_order": {"agree": 0, "disagree": 0, "too_close_to_tell": 1}}, "HISS against HSE06": {"on_each_member's_sign": {"agree": 2, "disagree": 0}, "on_each_pair's_order": {"agree": 0, "disagree": 0, "too_close_to_tell": 1}, "mean_difference": -0.015, "mean_absolute_difference_as_percent_of_the_mean_size": 1.3, "mean_absolute_difference_in_changes_between_members_as_percent_of_their_mean_size": null}, "r²SCAN against HSE06": {"on_each_member's_sign": {"agree": 2, "disagree": 0}, "on_each_pair's_order": {"agree": 0, "disagree": 0, "too_close_to_tell": 1}, "mean_difference": -0.3, "mean_absolute_difference_as_percent_of_the_mean_size": 26.2, "mean_absolute_difference_in_changes_between_members_as_percent_of_their_mean_size": null}, "r²SCAN+rVV10 against HSE06": {"on_each_member's_sign": {"agree": 2, "disagree": 0}, "on_each_pair's_order": {"agree": 0, "disagree": 0, "too_close_to_tell": 1}, "mean_difference": -0.45, "mean_absolute_difference_as_percent_of_the_mean_size": 39.3, "mean_absolute_difference_in_changes_between_members_as_percent_of_their_mean_size": null}, "RPBE against HSE06": {"on_each_member's_sign": {"agree": 2, "disagree": 0}, "on_each_pair's_order": {"agree": 0, "disagree": 0, "too_close_to_tell": 1}, "mean_difference": 0.36, "mean_absolute_difference_as_percent_of_the_mean_size": 31.4, "mean_absolute_difference_in_changes_between_members_as_percent_of_their_mean_size": null}}}]}